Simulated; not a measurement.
{"subject": "Diffusion of one Cu adatom on Co(0001) with Ga in a quarter of its top layer", "series": ["Adatoms on Co(0001) with Ga in a quarter of its top layer, in which the adatom changes", "Cu adatoms on Co(0001), with a solute in a quarter of its top layer, in which the solute changes"], "substrate": "The cell has Co₆₀Ga₄ and one adatom, in 10.06 × 10.06 Å at 60°, and is 22.0 Å high. It was cut from the hcp crystal (a = 2.516 Å in RPBE, and r²SCAN+rVV10's c/a of 1.626), with close-packed rows along x, and its lowest 32 atoms are held. The added element's arrangement is a chosen model, p(2×2), and wasn't compared with others, such as mixed, clustered or misfitted ones. In RPBE the slab's moments of over 0.3 μB are all parallel. The clean slab was relaxed in each semilocal method, also from one random shake, which found nothing lower by over 0.02 eV. No other reconstruction was tried, whatever the real face does.", "method": {"RPBE": "Plane-wave PAW in the DFT code, with a cutoff of 420 eV (the middle of a smooth one), 3 × 3 k-points centred on Γ, Gaussian smearing of 0.15 eV extrapolated to zero, and a dipole correction. Spin is collinear, with a free moment. Each site and saddle is converged to 0.03 eV/Å on DFT's own forces, and each saddle's DFT curvature along its path is negative or nearly zero, unless a doubt says otherwise. Forces had an SCF tolerance of 1e-6 eV an atom, which is looser than the default. Each energy had the default, and the program's search for lower electronic states. In a magnetic slab that search keeps the order of the slab's moments.", "r²SCAN+rVV10": "Converged in the same way at its own lattice constant (-2.1%), with a cutoff of 510 eV. Its points began at RPBE's, and it had no search of its own for other sites or paths.", "search": "The learned potential PET-OMat-S v1.0.0, corrected to this case's 15 RPBE points, proposed the structures. From 10 unlike places it found 2 sites and traced 1 path between sites, and 5 exchanges with one surface atom, of which DFT followed the lowest if it came within about 0.6 eV of the hops. Every energy here is DFT's, but which sites a saddle joins, and the stability of each point in other directions, rest on that corrected potential. An exchange that DFT didn't follow can still end far below the adatom's lowest site.", "left_out": "The energies have no zero-point or thermal part, and no spin–orbit coupling. The cell is neutral, and the surface has no defects but those named."}, "known_errors": ["No measurement on a strained, capped, alloyed or partly covered metal was compared. Against 87 measured barriers on flat faces, mostly of metals, r²SCAN+rVV10's median error is 26% (0.08 eV), more often too high than too low, which misses our mark of 20%. Between cases that share an adatom or a substrate and differ by over 0.1 eV, it has the right order in 169 of 186 pairs, with a mean error of 47% of the mean difference. The measurements have errors too, and those of different laboratories sometimes differ severalfold. On the 67 that all three have, the median errors are 25% in r²SCAN+rVV10, 26% in PBEsol and 19% in RPBE.", "Against 26 measured adsorption energies of metal atoms, nearly all on metals, r²SCAN+rVV10's median error is 26% (0.53 eV; always guessing the measured median gives 15%), and it binds too strongly in 21. That misses our mark of 10%.", "A harder search from other starts, begun on another potential, was made for 24 random cases of this sort. It changed none of 31 barriers by over 0.03 eV, and 2 more had a value in only one of the searches. Rearranged structures are only met by chance, and it met one over 0.1 eV below the usual search's lowest in 1 of those cases. In one its lowest site was 1.6 eV (20%) higher.", "In 15 random cases on flat metals, two more layers with a finer k-mesh and more vacuum changed barriers by a mean of 0.01 eV (2% of their mean size) and at most 0.03 eV, and adsorption energies by a mean of 0.04 eV (1% or less of their mean size) and at most 0.14 eV. In 1 case the larger cell gave no barrier. In one more the two cells' lowest sites were unlike structures, 2.8 eV apart.", "In 11 random cases on flat metals, a wider cell changed barriers by a mean of 0.01 eV (3% of their mean size) and at most 0.07 eV, and adsorption energies by a mean of 0.04 eV (1% of their mean size) and at most 0.11 eV. In one more the two cells' lowest sites were unlike structures, 1.1 eV apart."], "meanings": "An adsorption energy is from the clean slab and the free atom, and is negative where the atom binds. A barrier for hopping is the highest saddle on the lowest route that was found from the adatom's lowest site to a copy of it, less that site's energy. A structure counts as rearranged, and not as a site, if an atom of the slab has left its place, or if the adatom lies over 2 Å below where it would touch the slab from above (by covalent radii).", "energies_eV": {"barrier for hopping, in the easiest direction": {"RPBE": 0.332, "r²SCAN+rVV10": 0.367}, "adsorption energy": {"RPBE": -2.437, "r²SCAN+rVV10": -3.114}}, "rates_per_second": {"about": "At 25, 100, 250 and 400 °C, for crossing one copy of that saddle from the site that its barrier counts from, by transition-state theory with no tunnelling or recrossing. Every method takes RPBE's prefactors, which treat the adatom alone, on a held slab, as a quantum harmonic oscillator. The prefactors haven't been checked against measurements, and an error of 0.1 eV in a barrier changes a rate 49-fold at 25 °C and 5.6-fold at 400 °C.", "hopping, in the easiest direction": {"prefactor": "1.6e12, 1.6e12, 1.6e12, 1.6e12 (from vibrations of 2.1, 2.1 and 5.1 THz at the site, and 2.8 and 5.3 THz across the saddle)", "RPBE": "3.9e6, 5.3e7, 1.0e9, 5.3e9", "r²SCAN+rVV10": "1.0e6, 1.8e7, 4.7e8, 2.9e9"}}, "routes_in_RPBE": {"barrier for hopping, in the easiest direction": "Routes of this height span the whole plane. On the corrected potential one of them has 2 moves, of 2.9 and 2.9 Å, and advances by (-2.5, 4.4) Å."}, "sites_and_saddles_in_RPBE": {"lowest site": {"place": "an hcp hollow (above an atom of the second layer)", "nearest_neighbours_A": "3 Co at 2.45", "height_over_the_clean_slab's_outermost_atom_A": 1.56, "most_displaced_atom_of_the_slab": "Co, by 0.03 Å", "adatom's_Bader_charge_e": 0.01, "adatom's_Hirshfeld_moment_muB_along_the_top_layer's": 0.1, "change_in_the_work_function_eV": -0.37, "atoms_around_the_adatom_A": "Cu 0.00 0.00 0.00; Co 0.00 1.48 -1.95; Co 1.28 -0.74 -1.95; Co -1.28 -0.74 -1.95; Ga 2.51 1.45 -1.54; Ga -2.51 1.45 -1.54; Ga 0.00 -2.90 -1.54; Co 0.00 0.00 -3.95"}, "saddle of the hop": {"energy_over_the_lowest_site_eV": 0.332, "place": "0.5 Å from a bridge", "nearest_neighbours_A": "1 Co at 2.31, 1 Ga at 2.46", "height_over_the_clean_slab's_outermost_atom_A": 1.66, "most_displaced_atom_of_the_slab": "Co, by 0.08 Å", "adatom's_Bader_charge_e": 0.01, "adatom's_Hirshfeld_moment_muB_along_the_top_layer's": 0.02, "change_in_the_work_function_eV": -0.38, "adatom's_rough_share_of_the_motion_along_the_path": 0.96, "atoms_around_the_adatom_A": "Cu 0.00 0.00 0.00; Co -0.42 0.72 -2.15; Ga 0.89 -1.55 -1.69; Co 2.10 0.68 -2.03; Co -1.64 -1.48 -2.03; Co 0.86 2.87 -2.07; Co -2.92 0.68 -2.07; Ga -1.66 2.86 -1.65; Co -0.39 -0.78 -4.06"}, "other site 1": {"energy_over_the_lowest_site_eV": 0.015, "place": "an fcc hollow (above no atom of the second layer)", "nearest_neighbours_A": "3 Co at 2.45", "height_over_the_clean_slab's_outermost_atom_A": 1.56, "most_displaced_atom_of_the_slab": "Ga, by 0.03 Å", "adatom's_Bader_charge_e": 0.01, "adatom's_Hirshfeld_moment_muB_along_the_top_layer's": 0.06, "change_in_the_work_function_eV": -0.34, "atoms_around_the_adatom_A": "Cu 0.00 0.00 0.00; Co 1.27 0.73 -1.96; Co -1.27 0.73 -1.96; Co 0.00 -1.47 -1.96; Ga 0.00 2.90 -1.53; Ga 2.51 -1.45 -1.53; Ga -2.51 -1.45 -1.53"}}, "clean_surface": {"work_function_eV": {"RPBE": 4.53, "r²SCAN+rVV10": 4.71}, "top_layer's_d_band_centre_from_the_Fermi_level_eV": {"RPBE": {"Co": -1.43}}, "largest_Hirshfeld_moment_of_an_atom_muB": {"RPBE": 1.83, "r²SCAN+rVV10": 1.85}}, "free_atom": {"moment_muB": {"RPBE": 1.0, "r²SCAN+rVV10": 1.0}}, "run_times": ["r²SCAN+rVV10 relaxation of a bulk metal in the DFT code (2 atoms): 14 s on 8 vCPUs (AMD EPYC).", "r²SCAN+rVV10 relaxation of a clean slab (64 atoms): 326 s on 16 vCPUs (AMD EPYC).", "RPBE relaxation of a bulk metal in the DFT code (2 atoms): 13 s on 8 vCPUs (AMD EPYC).", "RPBE relaxation of a clean slab, 2 runs (64 atoms): 111 to 535 s each on 16 vCPUs (Intel Xeon).", "search for sites and paths on the learned potential PET-OMat-S v1.0.0 (65 atoms): 148 s on 8 vCPUs (AMD EPYC).", "RPBE single points that steer the search in the DFT code, 5 runs (65 atoms): 99 to 196 s each on 16 vCPUs (AMD EPYC, AMD EPYC 9755, Intel Xeon).", "search for sites and paths on the learned potential PET-OMat-S v1.0.0, corrected to the DFT points so far, 2 runs (65 atoms): 143 to 224 s each on 8 vCPUs (AMD EPYC, Intel Xeon).", "RPBE points that settle a minimum, and its search for lower states, in the DFT code, 2 runs (65 atoms): 173 to 493 s each on 16 vCPUs (AMD EPYC, Intel Xeon).", "RPBE points that settle a saddle, and its search for lower states, in the DFT code (65 atoms): 325 s on 16 vCPUs (Intel Xeon).", "RPBE single point of a clean slab, with the search for lower states, in the DFT code (64 atoms): 214 s on 16 vCPUs (AMD EPYC).", "RPBE states of a free atom in the DFT code (1 atoms): 11 s on 8 vCPUs (AMD EPYC).", "RPBE single points for the adatom's vibrations in the DFT code, 2 runs (65 atoms): 368 to 653 s each on 16 vCPUs (Intel Xeon).", "r²SCAN+rVV10 single point of a clean slab, with the search for lower states, in the DFT code (64 atoms): 732 s on 16 vCPUs (Intel Xeon).", "r²SCAN+rVV10 states of a free atom in the DFT code (1 atoms): 30 s on 8 vCPUs (AMD EPYC).", "r²SCAN+rVV10 points that settle a minimum, and its search for lower states, in the DFT code, 2 runs (65 atoms): 696 to 827 s each on 16 vCPUs (AMD EPYC 9755, Intel Xeon).", "r²SCAN+rVV10 points that settle a saddle, and its search for lower states, in the DFT code (65 atoms): 443 s on 16 vCPUs (AMD EPYC)."]}